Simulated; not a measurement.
{"formula": "ZrB", "space_group": "Pnma", "property": "orbital make-up of the electronic states", "method": {"name": "r²SCAN, with Löwdin's projections of the states", "program": "our DFT code", "known_error": "In our tests on 61 crystals, our DFT code and VASP agreed within 0.05 eV on a centre and 1 point on a share nine times in ten, but another choice of orbitals often changes a share by 10 to 60% of itself, and typically moves a centre by 0.1 eV, or by 0.3 for an early metal's d and 0.7 for a metal's p."}, "notes": ["Our DFT code projects the states on free atoms' orbitals, made orthogonal by Löwdin's method, and our own script averages over energy, so counts and shares are approximate.", "A shell's centre is the mean energy of the middle 80% of its filled states, over all its element's atoms, and its marks are the means around their 10% and 90% points. Its count includes its share of the bonds, so a formally empty shell has one too.", "Energies are from the Fermi level, and states are counted down to −17 eV. A shell may have gaps between its marks, so its centre is a mean and needn't be a level. Weight in a distant band can pull a mark far out, and the centre too.", "Densities of states are of both spins, and are converged to about 5%, except beside narrow peaks and in dips. Those at the Fermi level are averaged over about 0.1 eV, so beside a steep edge they take in its tail.", "The rest of the states lies in shells that aren't named, such as most elements' outer s, or in no orbital, as between the atoms. Most metals' empty p shells aren't projected on, so their neighbours' counts and shares take in part of that weight."], "caution": "The crystal's structure or ground state is in some doubt; see the notes after the results.", "structure": {"cell": {"a": 6.624, "b": 3.254, "c": 5.045}, "sites": [["Zr", "4c", 0.1776, 0.25, 0.1279], ["B", "4c", 0.0274, 0.25, 0.5881]], "relaxed_in": "r²SCAN", "starting_structure": "a calculated one from the Alexandria database"}, "values": {"filled_shells": {"Zr 4d": {"electrons_per_atom": 2.9, "centre_eV": -1.87, "lower_mark_eV": -5.9, "upper_mark_eV": -0.3}, "B 2p": {"electrons_per_atom": 2.5, "centre_eV": -2.92, "lower_mark_eV": -6.8, "upper_mark_eV": -1.0}}, "states_at_the_fermi_level_per_eV_per_atom": 0.58, "mean_states_per_eV_per_atom_in_ranges_from_the_fermi_level": {"−1.5 to 0 eV": 0.69, "−0.3 to 0 eV": 0.71, "0 to 0.3 eV": 0.45, "0 to 1.5 eV": 0.3}, "shares_at_the_fermi_level_percent": {"Zr 4d": 80, "B 2p": 13, "the rest": 7}, "states_at_the_fermi_level_per_eV_per_atom_of_its_element": {"Zr 4d": 0.93, "B 2p": 0.15}}, "ground_state": {"method": "r²SCAN", "program": "our DFT code", "energy_above_hull_meV_per_atom": 60, "magnetic_order": "none"}, "notes_on_the_results": {"notes": ["Within 1.5 eV of the Fermi level the density of states, per eV and atom and averaged over about 0.1 eV, is highest (0.87) at −0.45 eV. It stays above half of that from −0.68 to +0.18 eV. Within 1.5 eV of the Fermi level it is lowest (0.19) at +1.00 eV.", "The remaining notes are on the crystal's structure and ground state.", "Another structure of this formula, one from Alexandria in space group R-3m, lies 25 meV per atom below the crystal."]}, "run_times": {"this_property": ["Our DFT code, r²SCAN single point with density of states (8 atoms, 462 k-points, 2,600-point k-mesh for the density of states): 15 s on 16 vCPUs (AMD EPYC)."]}}